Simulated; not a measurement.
{"formula": "CaCu2O4", "space_group": "I4_1/a", "property": "point defect", "of": {"defect": "interstitial H"}, "method": {"name": "DD-RSH-CAM supercell at one k-point, with the atoms held where r²SCAN left them after a search in PBEsol, and corrected for its size", "program": "VASP 6.6.1, with our DFT code for the band gap and the permittivities, and pydefect 0.10.1 for the correction", "known_error": "This sort of defect wasn't checked systematically, but donors' levels deeper than 0.1 eV were 0.4 eV from measured ones on average, and anion vacancies' 0.2 eV."}, "notes": ["Charges from +1 to −1 were calculated, in a supercell of 84 atoms whose images lie 10.2 Å apart. There, at one mean-value k-point, away from Γ, VASP relaxed nine defect structures with PBEsol, and then, with r²SCAN, the best at each charge that the defect held. A relaxation stops, often at its first step in the second functional, once it is predicted to gain under 4 meV more in the first or 8 meV in the second, and that gain is counted. One that runs out of steps may have up to 50 meV left. The size correction (after Kumagai and Oba) uses a static permittivity of 10.1 to 14.5 by axis.", "The remaining notes are on the crystal's structure and ground state.", "In our tests on oxides and fluorides of Cu or Ag that is beyond divalent, the gap in r²SCAN was typically 45 to 65% narrower than HSE06's, which may itself be too wide."], "caution": "Some of these results are doubtful; see the notes after them.", "structure": {"origin_choice": 2, "cell": {"a": 5.706, "c": 9.391}, "sites": [["Ca", "4a", 0, 0.25, 0.125], ["Cu", "8d", 0, 0, 0.5], ["O", "16f", 0.1423, 0.0246, 0.3257]], "relaxed_in": "r²SCAN", "starting_structure": "a calculated one from the Materials Project"}, "values": {"host_band_gap_eV": 2.97, "stable_charges": null, "transition_levels": null}, "ground_state": {"method": "r²SCAN", "program": "our DFT code", "energy_above_hull_meV_per_atom": 0, "magnetic_order": "none"}, "notes_on_the_results": {"notes": ["VASP then ran DD-RSH-CAM on two of the defect's structures and on the perfect cell, with the atoms held. Those are the states that were stable in r²SCAN or might become so, and the hybrid hasn't tested any other charge. The valence-band top is the perfect cell's highest level, moved by r²SCAN's step from its k-point to the true top, and the gap of 3.0 eV is DD-RSH-CAM's by our DFT code. DD-RSH-CAM's share of exact exchange falls from 100% at short range to 12% at long range, which is the inverse of the crystal's electronic permittivity, and is half way between at 0.3 Å. In our tests DD-RSH-CAM gives Cu₂O its measured gap, but makes those of CuCl, CuBr and CuI 0.5 to 0.8 eV too wide.", "The defect seems to be neutral at every Fermi level, with no level found in the gap. No positive state was found to be stable in the gap. No negative state was found to be stable in the gap.", "Counting from the valence-band top, the study from r²SCAN's energies, in HSE06's gap of 2.3 eV, has (+1/0) at 2.05 eV. That puts (+1/0) 0.22 eV below HSE06's conduction-band bottom.", "At a charge of 0, with one unpaired electron, it has 1 O at 0.99 Å.", "At a charge of 0, DD-RSH-CAM leaves a force of 1.2 eV/Å, net of any in the perfect cell, on an atom, so that state might gain up to some tenths of an eV by relaxing.", "At a charge of 0 the host's own atoms have taken moments in the hybrid, which the runs without spin lack. That can make it far too stable, so these levels and energies can't be trusted.", "In our runs such a defect very seldom keeps an odd electron at every Fermi level, so another stable charge and its level may well have been missed. Only its likeliest places were calculated, so a lower one may have been missed. Only the nearest neighbours are listed, so longer bonds may be left out.", "The remaining notes are on the crystal's structure and ground state.", "Learned potentials relaxed some other structures of this formula and put them higher, and DFT didn't calculate them, so one may still be lower."]}, "run_times": {"this_property": ["Our DFT code, r²SCAN DFPT permittivity and Born charges with their ground state (14 atoms, 144 k-points, further k-points of its own for the field's response): 11 s on 16 vCPUs (AMD EPYC).", "Our DFT code, RPA@r²SCAN dielectric matrix at one q-point with its ground state (14 atoms, 4 k-points, 638 empty bands, 150 eV screening cutoff): 12 s on 16 vCPUs (AMD EPYC).", "Our DFT code, DD-RSH-CAM single point (14 atoms, 5×5×5 k-mesh): 90 s on 16 vCPUs (AMD EPYC).", "Our DFT code, DD-RSH-CAM's screened stand-in single point with band energies (14 atoms, 5×5×5 k-mesh, bands at 2 k-points): 1.9 min on 16 vCPUs (AMD EPYC).", "Our DFT code, r²SCAN single point (14 atoms, 4×4×4 k-mesh): 4 s on 4 vCPUs (AMD EPYC 9R45).", "Our DFT code, HSE06 single point with band energies (14 atoms, 5×5×5 k-mesh, bands at 2 k-points): 71 s on 16 vCPUs (AMD EPYC).", "Our DFT code, r²SCAN single point with band energies (14 atoms, 5×5×5 k-mesh, bands at 4 k-points): 27 s on 4 vCPUs (AMD EPYC 7571).", "Our DFT code, r²SCAN DFPT Γ-point phonons, permittivity and Born charges with their ground state (14 atoms, 144 k-points, further k-points of its own for the field's response): 92 s on 16 vCPUs (AMD EPYC).", "pydefect, finite-size charge corrections, 17 runs: 2 to 4 s each on 4 vCPUs (AMD EPYC), summing to 41 s.", "Its runs, timed or not, include those on the perfect crystal, and the semilocal search for the defect's structures."]}}